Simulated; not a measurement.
{"formula": "ReSbO2F8", "space_group": "P2_1/c", "property": "effective masses", "method": {"name": "r²SCAN+rVV10 without spin–orbit coupling or phonons, as the bare bands' conductivity masses, averaged over each edge's carriers at 300 K", "program": "The DFT code and BoltzTraP2 26.3.1"}, "notes": ["A carrier's mass is the harmonic mean over directions.", "The distance to the next band is the least at one k-point, among the states within 0.1 eV of the edge.", "A density-of-states mass gives the effective density of states at 300 K, and can lie under the conductivity mass where a band isn't parabolic.", "Spin–orbit coupling on its heavy atoms can change the masses markedly.", "Values are capped at 50 mₑ. A heavier mass is only rough, and the interpolation's noise can make it far too light.", "Coordinates of k are in the reciprocal axes of the conventional cell.", "The remaining notes are on the crystal's structure and ground state.", "The gap of a halide in r²SCAN+rVV10 is typically 25 to 35% too narrow, by our tests.", "With spin–orbit coupling a gap in r²SCAN+rVV10 is usually too narrow, so it needn't be nearer the real one than the gap without."], "caution": "Some of these results are doubtful; see the notes after them.", "values": {"electron_mass_mₑ": 45, "electron_masses_by_direction_mₑ": {"at 4° from a": 25, "along b": "over 50", "at 4° from the normal to the ab plane": "over 50"}, "electron_density_of_states_mass_mₑ": 24, "effective_density_of_conduction_states_at_300_K_per_cm3": 3e+21, "conduction_bottom_at": "zone-boundary point k = (0.5, 0, −0.5)", "distance_to_the_next_conduction_band_eV": 0.0, "hole_mass_mₑ": 12, "hole_masses_by_direction_mₑ": {"along b": 5.6, "at 4° from a": 19, "at 4° from the normal to the ab plane": "over 50"}, "hole_density_of_states_mass_mₑ": 13, "effective_density_of_valence_states_at_300_K_per_cm3": 1.2e+21, "valence_top_at": "near k = (0.09, 0.04, −0.52)", "distance_to_the_next_valence_band_eV": 0.0}, "structure": {"cell": {"a": 5.381, "b": 9.828, "c": 12.243, "beta": 98.64}, "sites": [["Re", "4e", 0.3441, 0.2387, 0.2227], ["Sb", "2a", 0, 0, 0], ["Sb", "2c", 0, 0, 0.5], ["O", "4e", 0.4121, 0.1731, 0.8395], ["O", "4e", 0.4979, 0.0926, 0.2503], ["F", "4e", 0.0236, 0.1852, 0.2352], ["F", "4e", 0.0804, 0.5805, 0.6396], ["F", "4e", 0.1101, 0.0949, 0.6413], ["F", "4e", 0.2013, 0.1603, 0.0552], ["F", "4e", 0.1912, 0.6516, 0.0509], ["F", "4e", 0.2711, 0.0729, 0.4407], ["F", "4e", 0.2829, 0.5786, 0.4551], ["F", "4e", 0.4472, 0.6784, 0.861]], "relaxed_in": "r²SCAN+rVV10", "starting_structure": "a calculated one from the Materials Project"}, "ground_state": {"method": "r²SCAN+rVV10", "program": "dft", "energy_above_hull_meV_per_atom": 0, "magnetic_order": "none"}, "notes_on_the_results": {"notes": ["Electrons, whose edge lies at the zone-boundary point k = (0.5, 0, −0.5): 25.3 mₑ at 4° from a, 59 along b and 100 at 4° from the normal to the ab plane, with a harmonic mean of 45.0. Their density-of-states mass, with all bands and valleys, is 24.3 mₑ. Two bands meet at the edge, to within 5 meV.", "Holes, whose edge lies at a point near k = (0.09, 0.04, −0.52): 5.57 mₑ along b, 19.1 at 4° from a and 100 at 4° from the normal to the ab plane, with a harmonic mean of 12.4. Their density-of-states mass, with all bands and valleys, is 13.1 mₑ. At the edge's own wavevector, the next band lies 0.02 eV lower. Among the states within 0.1 eV of the edge, that vertical distance falls to zero.", "HSE06 puts the valence top at Γ, so the holes' masses may differ from these.", "The remaining notes are on the crystal's structure and ground state.", "The ground state's band edges weren't searched for again with spin–orbit coupling, so its gap with that may be too wide."], "on_the_method": {"known_error": "We have no test on bands as narrow as its electrons' and holes', whose masses depend strongly on the functional, and whose real carriers often hop as small polarons."}}, "run_times": {"this_property": ["r²SCAN+rVV10 single point with band energies, 6 runs (48 atoms, 16 k-points): from 7 s (bands at 2 k-points) to 5.0 min (bands at 320 k-points) on 16 vCPUs, summing to 12 min.", "BoltzTraP2, band interpolation and Boltzmann transport (48 atoms, 20 bands, 262 irreducible k-points): 6 s on 4 vCPUs (Intel Xeon).", "Together these used 3.3 vCPU-hours."]}}